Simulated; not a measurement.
{"formula": "Cu2CdGeTe2Se2", "space_group": "Fmm2", "property": "point defect", "of": {"defect": "interstitial H"}, "method": {"name": "r²SCAN+rVV10 supercell at one k-point, searched from several starting structures in PBEsol, corrected for its size, and set against HSE06's band edges", "program": "VASP 6.6.1, with our DFT code for the band edges and the permittivity, and pydefect 0.10.1 for the correction", "known_error": "Hydrogen's levels were 0.07 eV from measured ones on average in eight semiconductors; formation energies were 0.5 eV off for Schottky and Frenkel pairs, nearly all in halides, and a like calculation of neutral oxygen vacancies was 0.8 eV off; those tests had no host whose gap r²SCAN closes."}, "notes": ["Charges from +1 to −1 were calculated, in a supercell of 48 atoms whose images lie 11.0 Å apart. There, at one mean-value k-point, away from Γ, VASP relaxed twelve defect structures with PBEsol, and then, with r²SCAN+rVV10, the best at each charge that the defect held. A relaxation stops, often at its first step in the second functional, once it is predicted to gain under 4 meV more in the first or 8 meV in the second, and that gain is counted. One that runs out of steps may have up to 50 meV left. The size correction (after Kumagai and Oba) uses a static permittivity of 12.8 to 13.6 by axis, from our DFT code's perturbation theory with r²SCAN. That functional gives this crystal a direct gap of only 0.06 eV, so the permittivity is a rough one, from a coarse k-mesh that avoids the points of high symmetry.", "H₂ is taken as no richer than at 1000 K and 1 bar, and all else is at 0 K.", "The remaining notes are on the crystal's structure and ground state.", "r²SCAN+rVV10 puts Cu's and Ag's filled d levels too high, so such a compound's gap is typically 0.6 to 1.1 eV too narrow, and can close."], "caution": "Some of these results are doubtful; see the notes after them.", "structure": {"cell": {"a": 8.407, "b": 8.452, "c": 11.439}, "sites": [["Cu", "8b", 0.25, 0.25, 0], ["Cd", "4a", 0, 0, 0.2255], ["Ge", "4a", 0, 0, 0.732], ["Te", "8c", 0, 0.2381, 0.8752], ["Se", "8d", 0.2285, 0, 0.6016]], "relaxed_in": "r²SCAN+rVV10", "starting_structure": "a calculated one from the Open Quantum Materials Database"}, "values": {"host_band_gap_eV": 0.61, "stable_charges": [1, 0], "transition_levels": [{"charges": "+1/0", "above_valence_band_eV": 0.59, "below_conduction_band_eV": 0.02, "kind": "shallow donor"}], "formation_energy_with_fermi_level_at_valence_band_top_eV": {"+1": 1.3, "0": 1.89, "-1": 2.67}, "formation_energy_with_fermi_level_in_mid_gap_eV": 1.61, "growth_for_these_energies": {"favours_the_defect": "most", "chemical_potentials_from_elements_at_0_K_eV": {"H": -0.71}, "in_equilibrium_with": ["H₂ gas at 1000 K and 1 bar"]}}, "ground_state": {"method": "r²SCAN+rVV10", "program": "our DFT code", "energy_above_hull_meV_per_atom": 30, "magnetic_order": "none"}, "notes_on_the_results": {"notes": ["Aligned by the mean electrostatic potential, HSE06's valence-band top lies 0.42 eV below r²SCAN+rVV10's, and its conduction-band bottom 0.15 eV above r²SCAN+rVV10's, whose gap is 0.04 eV with the supercell's settings. Since its bands meet or nearly do, r²SCAN+rVV10's edges needn't be the same states as HSE06's, so whatever rests on them is rough. Spin–orbit coupling is left out, and may narrow that gap by up to a few tenths of an eV. Unless it is said below, a deep level stays put while those edges move, so its depth changes by that edge's shift.", "The level (+1/0) is shallow: no deeper state of its electron was found by a search that began in PBEsol, and a hydrogen-like model with a calculated band mass of 0.22 free-electron masses binds it by roughly 0.017 eV. No negative state was found to be stable in the gap (though the crossing (+1/−1) lies only 0.07 eV inside the conduction band).", "At a charge of +1, it has 1 Se at 1.56 Å and 1 Cu at 1.86 Å.", "At a charge of −1 it or the atoms near it can rearrange, but the best such structure that was found misses being stable by 0.16 eV where it comes nearest: it has 1 Cu at 1.66 Å and 1 Cd at 1.88 Å, and one Cu atom has moved 0.7 Å towards it.", "Only its likeliest places were calculated, so a lower one may have been missed. With so narrow a gap in r²SCAN the bands are far from parabolic, so the band mass is rough, and so is a shallow level's depth. Only the nearest neighbours are listed, so longer bonds may be left out."]}, "run_times": {"this_property": ["Our DFT code, r²SCAN single point, 2 runs (8 atoms): 12 s (4×4×4 k-mesh) and 37 s (432 k-points) on 4 vCPUs (AMD EPYC).", "Our DFT code, r²SCAN single point with band energies (8 atoms, 245 k-points, bands at 183 k-points): 16 s on 16 vCPUs (AMD EPYC).", "Our DFT code, r²SCAN single point with band energies, 3 runs (8 atoms): from 17 s (5×5×5 k-mesh, bands at 4 k-points) to 25 s (245 k-points, bands at 4 k-points) on 4 vCPUs (AMD EPYC), summing to 64 s.", "Our DFT code, HSE06 single point with band energies, 2 runs (8 atoms, 75 k-points): 90 s (bands at 4 k-points) and 1.7 min (bands at 3 k-points) on 16 vCPUs (AMD EPYC).", "Our DFT code, HSE06 single point (8 atoms, 75 k-points): 66 s on 16 vCPUs (AMD EPYC).", "Our DFT code, r²SCAN DFPT permittivity and Born charges with their ground state (8 atoms, 45 k-points): 14 min on 4 vCPUs (AMD EPYC).", "Our DFT code, r²SCAN DFPT Γ-point phonons with their ground state (8 atoms, 45 k-points): 14 min on 16 vCPUs (AMD EPYC).", "pydefect, finite-size charge corrections, 12 runs: 2 to 3 s each on 4 vCPUs, summing to 31 s.", "Its runs, timed or not, include those on the perfect crystal, and any on an element, but not those behind its hull of competing phases."]}}